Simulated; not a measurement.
{"formula": "Li2PtF6", "space_group": "P4_2/mnm", "property": "effective masses", "method": {"name": "r²SCAN without spin–orbit coupling or phonons, as the bare bands' conductivity masses, averaged over each edge's carriers at 300 K", "program": "The DFT code and BoltzTraP2 26.3.1"}, "notes": ["A carrier's mass is the harmonic mean over directions.", "The distance to the next band is the least at one k-point, among the states within 0.1 eV of the edge.", "Spin–orbit coupling on its heavy atoms can change the masses markedly.", "Values are capped at 50 mₑ. A heavier mass is only rough, and the interpolation's noise can make it far too light.", "The remaining notes are on the crystal's structure and ground state.", "In our tests on compounds of Rh, Ir, Pd, Pt or Au with oxygen or a halogen, the gap in r²SCAN was typically 30 to 50% narrower than HSE06's, which may itself be too wide.", "With spin–orbit coupling a gap in r²SCAN is usually too narrow, so it needn't be nearer the real one than the gap without."], "caution": "Some of these results are doubtful; see the notes after them.", "structure": {"cell": {"a": 4.625, "c": 9.115}, "sites": [["Li", "4e", 0, 0, 0.3366], ["Pt", "2a", 0, 0, 0], ["F", "4f", 0.2973, 0.2973, 0], ["F", "8j", 0.3063, 0.3063, 0.3379]], "relaxed_in": "r²SCAN", "starting_structure": "a measured one from the Crystallography Open Database"}, "values": {"electron_mass_mₑ": 2.5, "electron_masses_by_direction_mₑ": {"in the ab plane": 1.7, "along c": "over 50"}, "electron_density_of_states_mass_mₑ": 13, "effective_density_of_conduction_states_at_300_K_per_cm3": 1.2e+21, "conduction_bottom_at": "M", "distance_to_the_next_conduction_band_eV": 0.0, "hole_mass_mₑ": 10, "hole_masses_by_direction_mₑ": {"in the ab plane": 7.3, "along c": "over 50"}, "hole_density_of_states_mass_mₑ": 17, "effective_density_of_valence_states_at_300_K_per_cm3": 1.7e+21, "valence_top_at": "Z", "distance_to_the_next_valence_band_eV": 0.0}, "ground_state": {"method": "r²SCAN", "program": "dft", "energy_above_hull_meV_per_atom": 0, "magnetic_order": "none"}, "notes_on_the_results": {"notes": ["Electrons, whose edge lies at M: 1.68 mₑ in the ab plane and 270 along c, with a harmonic mean of 2.51. Their density-of-states mass, with all bands and valleys, is 13.5 mₑ. Two bands meet at the edge.", "Holes, whose edge lies at Z: 7.28 mₑ in the ab plane and 61 along c, with a harmonic mean of 10.3. Their density-of-states mass, with all bands and valleys, is 16.7 mₑ. Two bands meet at the edge.", "With spin–orbit coupling the valence top is at Γ, so the holes' masses may differ from these."], "on_the_method": {"known_error": "We have no test on bands as narrow as its holes', whose masses depend strongly on the functional, and whose real carriers often hop as small polarons."}}, "run_times": {"this_property": ["r²SCAN single point with band energies, 2 runs (18 atoms, 75 k-points): 8 s (bands at 2 k-points) and 13 s (bands at 40 k-points) on 4 vCPUs (AMD EPYC).", "r²SCAN single point with band energies, 5 runs (18 atoms, 75 k-points): from 9 s (bands at 160 k-points) to 15 s (bands at 320 k-points) on 16 vCPUs (AMD EPYC), summing to 59 s.", "BoltzTraP2, band interpolation and Boltzmann transport (18 atoms, 10 bands, 635 irreducible k-points): 19 s on 4 vCPUs (AMD EPYC).", "Together these used 18 vCPU-minutes."]}}